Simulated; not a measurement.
{"formula": "Pb0.756Zn0.244Se", "space_group": "Fm-3m", "property": "random alloy", "of": {"alloy": "Pb1-xZnxSe", "x": 0.244}, "method": {"name": "r²SCAN+rVV10 on a special quasirandom cell of 90 atoms, at 0 K and without the entropy of mixing; the gap is HSE06's without spin–orbit coupling, self-consistent on one k-point, plus what a dense mesh adds in the end members, and with degenerate band edges averaged", "program": "The DFT code, and icet 4.0 for the arrangement", "known_error": "In our tests on 56 compounds of Tl, Pb or Bi, HSE06 without spin–orbit coupling missed the measured gap by 0.5 eV on average, and was usually too wide."}, "notes": ["The distances are means over each shared site's 6 nearest atoms in the structure that is given, and leave out any bond that the cell has formed since.", "The formation energy is relative to hcp Zn, fcc Pb and trigonal Se."], "caution": "Some of these results are doubtful; see the notes after them.", "structure": {"cell": {"a": 6.039}, "sites": [[{"Pb": 0.756, "Zn": 0.244}, "4a", 0, 0, 0], ["Se", "4b", 0.5, 0.5, 0.5]], "relaxed_in": "r²SCAN+rVV10", "starting_structure": "one between the relaxed PbSe and ZnSe, both begun in the structure of PbSe, which is a measured one from the Crystallography Open Database"}, "values": {"band_gap_eV": 1.42, "band_gap_with_spin_orbit_eV": 1.01, "gap_type": null, "bowing_at_this_x_eV": null, "end_members_gaps_in_this_structure_eV": {"PbSe": 0.72}, "mixing_energy_meV_per_atom": 25.9, "interaction_parameter_eV_per_shared_site": 0.28, "formation_energy_eV_per_atom": -0.613, "density_g_per_cm3": 7.59, "volume_Å3_per_atom": 27.52, "volume_above_vegards_law_percent": 5.5, "mean_lengths_of_the_given_structures_bonds_Å": {"Pb–Se": 3.09, "Zn–Se": 2.94}}, "ground_state": {"method": "r²SCAN+rVV10", "program": "dft", "energy_above_hull_meV_per_atom": 95}, "notes_on_the_results": {"notes": ["The cell didn't keep the structure that is given, since its atoms moved up to 1.0 Å from their sites, so its values are those of a distorted form.", "The valence top has only 14% of its weight at L, unlike an end member's, so the gap counts as neither direct nor indirect. It may be narrower in a larger cell.", "The gap with spin–orbit coupling is HSE06's, less the 0.41 eV that the coupling takes from r²SCAN+rVV10's gap in this cell.", "The bowing has no value, since ZnSe has no gap in this structure.", "By a learned potential, ZnSe would distort in this structure and gain 98 meV per atom. Its energy and volume leave that out, while the alloy's cell was free to distort, so the mixing energy may be too low, and the departure from Vegard's law may be the distortion's.", "Among measured and predicted phases the hull is of PbSe (Fm-3m) and ZnSe (F-43m), and lies 69 meV per atom below the end members in this structure, from which the mixing energy is taken.", "The structure is the supercell's average, in PbSe's symmetry, and the atoms lie up to 0.99 Å from its sites. A learned potential took the relaxation's first steps, and DFT finished it."]}, "run_times": {"this_property": ["r²SCAN+rVV10 single point, 4 runs (2 atoms): from 3 s (6×6×6 k-mesh, spin-polarised) to 8 s (360 k-points) on 4 vCPUs (AMD EPYC), summing to 17 s.", "r²SCAN+rVV10 relaxation (2 atoms, 7×7×7 k-mesh, 4 steps): 10 s on 4 vCPUs (AMD EPYC 7R43).", "r²SCAN+rVV10 single point with band energies, 2 runs (2 atoms, 7×7×7 k-mesh): 3 s (bands at 73 k-points) and 3 s (bands at 3 k-points) on 4 vCPUs (Intel Xeon 6975P-C).", "r²SCAN+rVV10+SOC single point with band energies (2 atoms, 6×6×6 k-mesh, bands at 6 k-points): 4 s on 4 vCPUs (AMD EPYC 9R45).", "r²SCAN+rVV10+SOC single point with density of states (2 atoms, 13×13×13 k-mesh): 9 s on 4 vCPUs (AMD EPYC).", "The learned potential PET-MAD, first guess at the structure, which DFT may not use (2 atoms): 12 s on 4 vCPUs (AMD EPYC).", "r²SCAN+rVV10 single point, 5 runs (2 atoms): from 4 s (6×6×6 k-mesh, spin-polarised) to 9 s (360 k-points) on 4 vCPUs (Intel Xeon), summing to 29 s.", "r²SCAN+rVV10 relaxation, 2 runs (2 atoms): 8 s (13×13×13 k-mesh, 5 steps) and 11 s (18×18×18 k-mesh, 4 steps) on 4 vCPUs (Intel Xeon).", "r²SCAN+rVV10 relaxation (90 atoms, 2×2×2 k-mesh, 7 steps): 2.3 min on 16 vCPUs (AMD EPYC).", "r²SCAN+rVV10 single point with band energies, 5 runs (2 atoms): from 4 s (11×11×11 k-mesh, bands at 6 k-points) to 6 s (45 k-points, bands at 4 k-points) on 4 vCPUs (Intel Xeon), summing to 27 s.", "r²SCAN+rVV10 single point with band energies (90 atoms, 1 k-point, bands at 4 k-points): 22 s on 16 vCPUs (AMD EPYC).", "The learned potential PET-MAD, relaxations of the shaken end members, with the choice of their supercell (90 atoms): 4.4 min on 4 vCPUs (AMD EPYC).", "HSE06 single point with band energies, 3 runs (2 atoms, bands at 4 k-points): from 6 s (7×7×7 k-mesh) to 13 s (6×6×6 k-mesh) on 16 vCPUs (Intel Xeon), summing to 28 s.", "icet and the learned potential PET-MAD, search for a special quasirandom structure, and its relaxation to start DFT from (90 atoms): 2.4 min on 4 vCPUs (AMD EPYC).", "r²SCAN+rVV10+SOC single point with band energies (2 atoms, 45 k-points, bands at 4 k-points): 11 s on 4 vCPUs (Intel Xeon).", "r²SCAN+rVV10+SOC single point with band energies (90 atoms, 1 k-point, bands at 1 k-point): 2.9 min on 16 vCPUs (Intel Xeon).", "HSE06 single point with unfolded bands (90 atoms, 1 k-point, bands at 1 k-point): 35 min on 32 vCPUs (Intel Xeon).", "Together these used 21 vCPU-hours.", "Of these, the runs added for a random alloy's supercell (methods run: r²SCAN+rVV10, a learned potential, HSE06, r²SCAN+rVV10+SOC) used 21 vCPU-hours.", "A calculation may also rest on runs that weren't added for it.", "Its runs, timed or not, include those on its pure end members."]}}